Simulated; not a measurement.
{"formula": "AgBO2", "space_group": "Cc", "property": "lattice thermal conductivity", "of": {"temperature_K": 600}, "method": {"name": "the phonons' Boltzmann equation with three-phonon, four-phonon and isotope scattering, and wave-like tunnelling between branches, on forces from r²SCAN", "program": "The DFT code, phono3py 4.13 and FourPhonon 1.3, with our own scripts for the force constants", "known_error": "In our tests near 300 K, some in PBEsol, crystals that were too anharmonic for this method or had imaginary modes came out at 0.3 to 4 times the measured value."}, "notes": ["The crystal is taken as perfectly ordered, and any mixing of its elements on one kind of site, as in a solid solution, would usually lower the conductivity, and greatly if their masses differ widely.", "An element's sites are numbered in the order in which the structure lists them.", "Wavevectors q are in the reciprocal axes of the conventional cell.", "The remaining notes are on the crystal's structure and ground state.", "r²SCAN puts Cu's and Ag's filled d levels too high, so such a compound's gap is typically 0.8 to 1.5 eV too narrow, and can close."], "caution": "Some of these results are doubtful; see the notes after them.", "values": {"conductivity_W_per_m_K": null}, "structure": {"cell": {"a": 4.263, "b": 12.31, "c": 4.413, "beta": 99.51}, "sites": [["Ag", "4a", 0, 0.2405, 0], ["B", "4a", 0.1445, 0.0493, 0.6115], ["O", "4a", 0.0832, 0.0366, 0.2938], ["O", "4a", 0.2612, 0.1445, 0.7315]], "relaxed_in": "r²SCAN", "starting_structure": "a calculated one from the Open Quantum Materials Database"}, "ground_state": {"method": "r²SCAN", "program": "dft", "energy_above_hull_meV_per_atom": 63, "magnetic_order": "none"}, "notes_on_the_results": {"notes": ["The conductivity isn't settled, since the calculation gives its phonons a mean width of 26.7% of their frequencies, counting none as over 100%, which is too wide for the method, whose limit is 8%. That width may be the method's error, since the crystal has stiff bonds, with phonons up to 1486 cm⁻¹, and where such bonds swing, as in a molecular ion, this method can overstate four-phonon scattering. Without four-phonon scattering, whose calculated rates are unsure once they are so high, the mean width would be 7.9%. The fitted force constants give no imaginary phonon.", "The solution itself came to 1.33 W/(m K), as a mean over directions. That and the figures below may be far off, and count as no values. In our tests, crystals that were too anharmonic mostly came out at 0.4 to 0.9 times their measured conductivities, but CuI at 4 times. The force constants were fitted to the forces in 178 randomly displaced supercells, with Born charges found by perturbation theory with r²SCAN.", "By direction, the solution came to 0.46 W/(m K) along a, 1.06 along b and 2.56 along c, and its principal values are 0.38, 1.06 and 2.56. The lowest lies 1° from the normal to b and c.", "The heat capacity is 2.44 MJ/(m³ K). In displacements as large as classical thermal motion's, the cubic forces are 21% of the harmonic ones. The strongest bonds set that figure, which says little of a loosely held atom. Over all the modes, most of which carry little heat, the phonons' widths are on average 26.7% of their frequencies, and would be 7.9% without four-phonon scattering. Four-phonon collisions make 48% of the scattering of those that carry the heat.", "Half of the heat is carried by phonons below 459 cm⁻¹, and nine tenths below 949, in a spectrum that reaches 1486 and whose widest gap runs from 1085 to 1197. Half is carried by free paths of over 0.66 nm, in modes that hold 8.5% of the heat capacity. Half is carried by phonons that are faster than 4.1 km/s, and half by those that live longer than 0.20 ps. These medians follow whichever modes still carry the heat, so more scattering can raise them. Those figures are of the mean over directions. In the worst one, half of the heat is carried by modes that hold 4.2% of the heat capacity, and the carriers' velocities have a median component that way of 0.99 km/s, and their lifetimes a median of 0.30 ps. In the best, those are 5.1%, 4.5 km/s and 0.20 ps.", "By frequency, in steps of 200 cm⁻¹ from zero, the shares of the heat are 25, 11, 34, 7, 16 and 4%, with 3% above 1200. By branch, counted from the lowest at each wavevector, the first 6 carry 6, 3, 4, 2, 2 and 2%, and the other 18 together 80%.", "These are the 8 modes with the largest shares of the heat on this mesh of 1,430 wavevectors, each with its number of equivalent wavevectors, its frequency, speed and lifetime, and their joint share: branch 1 at q = (1/13, 1/5, 0), ×4, 8 cm⁻¹, 2.4 km/s, 3.5 ps, 0.5%; branch 1 at q = (1/13, 0, 0), ×2, 6 cm⁻¹, 2.7 km/s, 4.1 ps, 0.4%; branch 13 at q = (3/13, 1/5, −4/11), ×4, 421 cm⁻¹, 7.3 km/s, 0.30 ps, 0.3%; branch 13 at q = (4/13, 1/5, −4/11), ×4, 423 cm⁻¹, 7.2 km/s, 0.30 ps, 0.3%; branch 13 at q = (1/13, 1/5, −4/11), ×4, 416 cm⁻¹, 7.4 km/s, 0.28 ps, 0.3%; branch 13 at q = (0, 1/5, 4/11), ×4, 415 cm⁻¹, 7.4 km/s, 0.28 ps, 0.3%; branch 13 at q = (2/13, 1/5, −4/11), ×4, 418 cm⁻¹, 7.3 km/s, 0.28 ps, 0.3%; branch 13 at q = (5/13, 1/5, −4/11), ×4, 424 cm⁻¹, 7.1 km/s, 0.29 ps, 0.3%. The modes nearest Γ also stand for the longer waves that the mesh misses, so their shares, and those of the lowest frequencies, depend on the mesh. The four-phonon rates are sampled at random, so the lifetime and share of a mode that is scattered mostly that way can be far off.", "It would be 72% higher without four-phonon scattering, 1% higher with one isotope of each element, and 1% lower by relaxation times, which treat every collision as resisting the flow. Tunnelling between modes gives 54% of it, or 0.72 W/(m K), which is left out of the shares of the heat above. In grains of 100 nm, whose walls scatter every phonon, it is 1.33 W/(m K), or 100% as much. Of the heat in those grains, tunnelling aside, half is carried below 459 cm⁻¹ and nine tenths below 950, and the lowest three branches carry 14%. With the bulk crystal's tunnelling, the conductivity within such a grain is 0.45 W/(m K) along a, 1.06 along b and 2.54 along c. Tunnelling isn't calculated again for the mean values without four-phonon scattering, with one isotope of each element and in grains, but is held at 0.72 W/(m K).", "By the fitted force constants, the lowest optical mode at Γ is 52 cm⁻¹, with 81% of its kinetic energy on Ag and 14% on O (10% on O1); and the lowest mode of the waves that double the cell, at q = (1/2, 1/2, 0), is 17 cm⁻¹, with 49% of its kinetic energy on Ag, 38% on O (25% on O1 and 13% on O2) and 13% on B. Under 40 cm⁻¹ the fit can be off by tens of cm⁻¹, and can hide a weak instability.", "At 600 K its phonons are strongly damped. Heat then also shifts their frequencies, which is left out, and can change the value by a third or more. The widths and the four-phonon share may be too high, and the conductivity too low, since the crystal has stiff bonds, with phonons up to 1486 cm⁻¹, and where such bonds swing, as in a molecular ion, this method can overstate four-phonon scattering.", "In its harmonic spectrum, by frozen waves, a mode at Γ or on the zone's boundary is too soft, beside the calculation's noise, to be sure of its frequency or that it's real.", "The remaining notes are on the crystal's structure and ground state.", "Another structure of this formula, one from the Materials Project in space group Pbcn, lies 63 meV per atom below the crystal."]}, "run_times": {"this_property": ["Drawing of randomly displaced supercells: 1 s on 4 vCPUs (AMD EPYC).", "r²SCAN single point, 168 runs: from 9 s (24 atoms, 18 k-points) to 30 s (40 atoms, 12 k-points) on 4 vCPUs (AMD EPYC), summing to 52 min.", "r²SCAN single point, 14 runs: from 9 s (24 atoms, 48 k-points) to 25 s (40 atoms, 48 k-points) on 16 vCPUs (AMD EPYC), summing to 3.0 min.", "r²SCAN DFPT permittivity and Born charges with their ground state (8 atoms, 135 k-points, further k-points of its own for the field's response): 23 s on 16 vCPUs (AMD EPYC).", "phono3py and FourPhonon, phonon Boltzmann transport with three-phonon scattering and randomly sampled four-phonon processes, after a fit of force constants to given forces (8 atoms, 1,430 three-phonon q-points): 6.6 min on 16 vCPUs (Intel Xeon).", "Together these used 6.1 vCPU-hours."]}}